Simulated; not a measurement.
{"formula": "ZrV2F8", "space_group": "C2/m", "property": "band gap", "method": {"name": "HSE06, without phonons or spin–orbit coupling", "program": "dft", "known_error": "In our tests on 44 magnetic insulators of 3d metals, HSE06 missed the measured gap, mostly an edge of absorption, by 0.7 eV on average, and was usually too wide."}, "notes": ["Excitations within a partly filled d shell can absorb light far below this gap.", "Coordinates of k are in the reciprocal axes of the conventional cell.", "The remaining notes are on the crystal's structure and ground state.", "r²SCAN+U can choose the wrong magnetic order, or give one to a crystal that really has none."], "values": {"band_gap_eV": 2.98, "gap_type": "indirect", "valence_top_at": "zone-boundary point k = (0, 0, 0.5)", "conduction_bottom_at": "Γ", "least_direct_gap_eV": 3.1, "least_direct_gap_at": "zone-boundary point k = (1, 0, 0)", "sizes_of_the_largest_moments_within_atomic_spheres_μB": {"V": 2.27}}, "structure": {"cell": {"a": 9.598, "b": 7.115, "c": 4.283, "beta": 93.9}, "sites": [["Zr", "2a", 0, 0, 0], ["V", "4i", 0.3824, 0, 0.737], ["F", "4i", 0.1679, 0, 0.7445], ["F", "4i", 0.4003, 0, 0.2404], ["F", "8j", 0.099, 0.2093, 0.2457]], "relaxed_in": "r²SCAN+U (U = 1 eV on V)", "starting_structure": "a calculated one from the Alexandria database"}, "ground_state": {"method": "r²SCAN+U", "program": "dft", "energy_above_hull_meV_per_atom": 60, "band_gap_eV": 1.97, "magnetic_order": "antiferromagnetic"}, "run_times": {"this_property": ["HSE06 single point with band energies (11 atoms, 50 k-points, bands at 4 k-points, spin-polarised): 31 s on 16 vCPUs (AMD EPYC)."]}}